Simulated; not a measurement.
{"formula": "Tm3Au3Sb4", "space_group": "I-43d", "property": "piezoelectric response", "method": {"name": "r²SCAN, from the Berry phases and stresses of strained cells, the Born charges and the vibrations at Γ, at 0 K", "program": "our DFT code", "known_error": "In our tests of r²SCAN on three crystals like wurtzite, d₃₃ was 2 to 20% from the measured one, and a soft crystal's coefficients, or those whose electrons' and atoms' parts largely cancel, can be much further off; none of those tests used our PAW files with 4f in the core."}, "notes": ["The coefficients are the independent ones of one domain, in Voigt's notation, with x along a and y in the plane of a and b. e is for a held strain, and d for a free crystal. Both change sign in the inverted crystal.", "The values leave out spin–orbit coupling.", "The remaining notes are on the crystal's structure and ground state.", "Tm is calculated as trivalent, with its 4f electrons held in the core, so their moment and levels are left out. Its PAW file is pslibrary's, regenerated with an added f projector that was set by agreement with VASP.", "Tm's empty 4f level may really lie below the conduction band, and narrow the gap.", "The ground state's values with spin–orbit coupling are our DFT code's without it, plus the changes that VASP finds in r²SCAN, since our DFT code can't add it with our PAW files that hold 4f electrons in the core."], "caution": "The crystal's structure or ground state is in some doubt; see the notes after the results.", "structure": {"cell": {"a": 9.811}, "sites": [["Tm", "12a", 0.375, 0, 0.25], ["Au", "12b", 0.875, 0, 0.25], ["Sb", "16c", 0.0885, 0.0885, 0.0885]], "relaxed_in": "r²SCAN", "starting_structure": "a calculated one from the Materials Project"}, "values": {"largest_longitudinal_e_C_per_m2": 1.21, "largest_longitudinal_d_pC_per_N": 13.9, "largest_shear_d_pC_per_N": 24.0, "size_of_hydrostatic_d_pC_per_N": 0.0, "largest_longitudinal_g_mV_m_per_N": 45.3, "largest_thickness_coupling_k2_percent": 3.4, "largest_shear_thickness_coupling_k2_percent": 8.2, "largest_clamped_film_e31f_C_per_m2": 1.21, "largest_harvesting_figure_GPa": 5.0, "e_C_per_m2": {"e14": -1.05}, "d_pC_per_N": {"d14": -24.0}, "elastic_constants_GPa": {"C11": 148, "C12": 62.0, "C44": 43.6}}, "ground_state": {"method": "r²SCAN", "program": "our DFT code", "energy_above_hull_meV_per_atom": 0, "magnetic_order_without_4f_moments": "none"}, "notes_on_the_results": {"notes": ["The longitudinal e is largest in size along [111], at −1.21 C/m². Of that, −0.27 comes from the electrons with the atoms held, and −0.94 from the atoms' shifts.", "A plate's most nearly longitudinal thickness vibration has a coupling k² of up to 3.4%, with the plate's normal along [111]. Along it, the static permittivity with the cell held is 31.8, and the stiffness against stretching is 149 GPa. A shear thickness vibration's k² is up to 8.2%, with the normal along [110]. Its motion is along (x, y, z) = (0.00, 0.00, 1.00), with an e of 1.05 C/m² in size and a stiffness at zero field of 43.6 GPa. The static permittivity along that normal is 31.8.", "In a film that its substrate holds in the plane, the transverse coefficient e₃₁,f, which is the charge on its faces for a stretch in the plane, is up to 1.21 C/m² in size, with the film's normal along (x, y, z) = (0.45, 0.45, 0.77). With that normal, e₃₁,f is +1.21 C/m² for a stretch along (x, y, z) = (0.71, −0.71, 0.00), against +0.58 for one across that. Of the +1.21, +0.27 comes from the electrons with the atoms held, and +0.94 from the atoms' shifts. The harvesting figure e₃₁,f²/ε is up to 5.0 GPa, with the normal along (x, y, z) = (0.45, 0.45, 0.77), where the film's relative permittivity is 33.2.", "In size, the largest longitudinal d is 13.9 pC/N, along [111]. The largest voltage coefficient g of a plate with electrodes on its faces, which is d over the free crystal's permittivity, both along its normal, is 45.3 mV m/N, along [111]. The largest shear coefficient of any cut is 24.0 pC/N in size, with the field along [001], and the shear in the plane normal to the field. The crystal isn't polar, so an equal pressure on all sides gives no polarisation.", "The remaining notes are on the crystal's structure and ground state.", "Without spin–orbit coupling, a narrow gap in r²SCAN of a compound of Sb, Te, Hg or Tl can be too wide as well as too narrow."]}, "run_times": {"this_property": ["Our DFT code, r²SCAN DFPT Γ-point phonons, permittivity and Born charges with their ground state (20 atoms, 4×4×4 k-mesh, 8×8×8 k-mesh for the field's response in a reduced basis): 16 min on 16 vCPUs (Intel Xeon).", "Our DFT code, r²SCAN single point with Berry-phase polarisation (20 atoms, 6×6×6 k-mesh): 1.8 min on 4 vCPUs (Intel Xeon).", "Our DFT code, r²SCAN single point with Berry-phase polarisation, 2 runs (20 atoms, 6×6×6 k-mesh): 36 to 57 s each on 16 vCPUs.", "Together these used 4.8 vCPU-hours."]}}